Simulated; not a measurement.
{"formula": "Ag2CrO4", "space_group": "Pnma", "property": "the gap, split-off energies, and Rashba and valley splittings of an insulator", "method": {"name": "a study of the band edges with spin–orbit coupling, starting from the crystal as relaxed in r²SCAN", "program": "dft", "settings": {"functional": "r2SCAN"}, "run_in": "r²SCAN with spin–orbit coupling", "as_run": ["The DFT code calculated the crystal again in r²SCAN with spin–orbit coupling, self-consistently and with no atom moved."], "in_general": "The DFT code finds the band edges self-consistently with spin–orbit coupling, on the ground state's structure. A Rashba or other linear coefficient is half the slope at which the spins' branches part, from where time reversal joins them. In r²SCAN, split-off energies lie typically 5% under the measurements in Carrier and Wei (arXiv:cond-mat/0403409). One giant Rashba splitting matches Sakano's photoemission (arXiv:1205.3005). The gaps are too narrow. The DFT code gives the levels and spins. Our own scripts take their differences and slopes, and take the crystal field out of a split-off energy by Hopfield's model."}, "notes": ["The DFT code calculated the crystal again in r²SCAN with spin–orbit coupling, self-consistently and with no atom moved.", "The crystal has an inversion, which with time reversal keeps every level twofold, so no band's spins are split."], "values": {"band_gap_with_spin–orbit_coupling_in_r²SCAN_in_eV": 1.46, "split-off_energy_of_the_valence_edge_in_r²SCAN_in_eV": null, "spin_splitting_at_the_valence_edge_in_r²SCAN_in_meV": 0, "linear_coefficient_of_the_valence_edge's_spin_splitting_in_r²SCAN_in_eV_Å": 0, "share_of_Rashba's_pattern_in_the_valence_edge's_spins_in_r²SCAN_in_%": 0, "share_of_the_valence_edge's_spins_on_one_axis_in_r²SCAN_in_%": null, "overall_share_of_the_valence_edge's_spins_on_one_axis_in_r²SCAN_in_%": null, "split-off_energy_of_the_conduction_edge_in_r²SCAN_in_eV": null, "spin_splitting_at_the_conduction_edge_in_r²SCAN_in_meV": 0, "linear_coefficient_of_the_conduction_edge's_spin_splitting_in_r²SCAN_in_eV_Å": 0, "share_of_Rashba's_pattern_in_the_conduction_edge's_spins_in_r²SCAN_in_%": 0, "share_of_the_conduction_edge's_spins_on_one_axis_in_r²SCAN_in_%": null, "overall_share_of_the_conduction_edge's_spins_on_one_axis_in_r²SCAN_in_%": null, "valley_splitting_of_the_valence_edge_in_r²SCAN_in_meV": 0}, "structure": {"cell": {"a": 10.028, "b": 6.942, "c": 5.51}, "sites": [["Ag", "4a", 0, 0, 0], ["Ag", "4c", 0.1355, 0.25, 0.5086], ["Cr", "4c", 0.3176, 0.25, 0.0223], ["O", "4c", 0.1534, 0.25, 0.0782], ["O", "4c", 0.3496, 0.25, 0.729], ["O", "8d", 0.1152, 0.5566, 0.6482]], "relaxed_in": "r²SCAN", "starting_structure": "a measured one from the Crystallography Open Database"}, "notes_on_the_results": {"notes": ["Band gap with the coupling: 1.46 eV, indirect, from Γ to a point near k = (0, 0.46, 0.5), against 1.49 eV without it. Here k is in the reciprocal axes of the conventional cell.", "Without the coupling, neither edge is a threefold level that lies clear of the other bands, so no split-off energy is given."]}, "run_times": {"this_calculation": ["r²SCAN+SOC single point with band energies (28 atoms, 24 k-points, with a search for the band edges over many further k-points): 27 s on 16 vCPUs (AMD EPYC)."]}}